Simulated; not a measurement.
{"formula": "Ba8RhPd2In", "space_group": "P2/m", "property": "Bader charges", "method": {"name": "r²SCAN, with Bader's analysis of the density", "program": "our DFT code", "known_error": "In our tests on over 100 crystals, our DFT code's and VASP's mean charges of an element differed by 0.01 e in the median, and by about 0.3 e at most, in perchlorates, where our DFT code's match a calculation with all the electrons."}, "notes": ["Sites are numbered by element in the order of the structure's list, and are given only where an element's atoms differ by 0.05 e or more.", "A Bader charge is not an oxidation state: in a salt it's usually smaller, and in an alloy it also counts how the atoms share the space.", "Our own script averages the atoms' charges, and gives any maximum of the density on a bond between two like atoms of a non-metal or metalloid to those atoms.", "Electrons between the atoms, as in an electride, count as an atom's unless the density has a maximum there."], "caution": "The crystal's structure or ground state is in some doubt; see the notes after the results.", "structure": {"cell": {"a": 7.566, "b": 9.809, "c": 7.626, "beta": 91.48}, "sites": [["Ba", "2m", 0.2755, 0, 0.6914], ["Ba", "2n", 0.2966, 0.5, 0.6612], ["Ba", "4o", 0.2179, 0.2212, 0.181], ["Rh", "1a", 0, 0, 0], ["Pd", "2l", 0.5, 0.2418, 0.5], ["In", "1b", 0, 0.5, 0]], "relaxed_in": "r²SCAN", "starting_structure": "a calculated one from the Alexandria database"}, "values": {"mean_charges_e": {"Ba": 0.93, "Rh": -1.95, "Pd": -1.75, "In": -2.01}, "charges_of_unlike_sites_e": {"Ba1": 0.79, "Ba2": 1.05, "Ba3": 0.94}, "mean_basin_volumes_Å3": {"Ba": 42.6, "Rh": 45.8, "Pd": 50.8, "In": 77.3}}, "ground_state": {"method": "r²SCAN", "program": "our DFT code", "energy_above_hull_meV_per_atom": 68, "magnetic_order": "ferromagnetic", "kind_of_order_is_decided_in_this_method": false}, "notes_on_the_results": {"notes": ["The remaining notes are on the crystal's structure and ground state.", "The magnetic order is undecided, since no order with opposed spins was tried. DFT often gives a metal weak moments that the real one lacks, so this one's may not be real."]}, "run_times": {"this_property": ["Our DFT code, r²SCAN single point with Bader charges, 2 runs (12 atoms, 160 k-points, spin-polarised): 3.9 to 8.5 min each on 16 vCPUs."]}}